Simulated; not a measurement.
{"film": "amorphous In–Ga oxide (In:Ga = 1:2)", "defect": "an oxygen vacancy", "method": "Plane-wave PAW DFT in VASP 6.6.1, with the potentials In_d, Ga_d_GW, Zn, O and H, at 450 eV, in a periodic amorphous cell of about 72 metal atoms, made self-consistent at the one k-point (¼, ¼, ¼). Each run begins with a rough one in PBEsol, which in a charged cell gives a BRMIX warning, as it starts from neutral atoms. Every run is a single point at a structure that r²SCAN relaxed in our DFT code, in a cell that a learned potential had quenched. A defect's structure is a minimum from a search about one site. It needn't be the lowest there, nor its charge the stable one. The cell has one defect for about 100 O, and a uniform background cancels any charge. Its O are matched to the perfect film's by the least movement, which also names any vacant site, and a distance from the defect is from the nearest of that site and its H. The O K edge is the absorption of X-rays by one O's 1s electron, in the dipole approximation, as the mean of three polarisations. The cell is made self-consistent, without spin, with a whole 1s electron or half of one taken from that O and from the cell, in the meta-GGA r²SCAN or LAK. With that density held, the empty levels are found at four special k-points. A line's energy is its level, plus the cost in total energy of the whole hole in the same functional, plus one constant for each method, which puts crystalline ZnO's highest peak at 537.6 eV, the median of seven published spectra, which span 1.1 eV. Lines are Gaussians, 1 eV wide at half height, and there are no vibrations or excitations of a second electron. Everything is for 528 to 548 eV. The edge is where the cross-section first reaches 0.25 Mb, the mean energy is weighted by it, and a peak is a maximum that stands out by 3% of the highest. An initial-state shift is the depth of r²SCAN's 1s level with no hole, less the mean in the perfect cell. For that, the levels of the half of the atoms that lie furthest from the defect are aligned with the perfect cell's. The O is the hydroxyl's, or at a vacancy the one within 4 Å whose level the vacancy changes most, up or down. It's compared with the O at the same site of the perfect film. A film's spectrum would be the mean over all its O. The initial-state shifts aren't corrected for the charged defect's periodic images or background. In, Ga and Zn count as bonded to O within 2.65, 2.35 and 2.5 Å, and to H within 2.45, 2.2 and 2.25, and H to O within 1.3.", "film's_making": "The film is modelled by 8 cubic, periodic and stoichiometric cells of 180 atoms, with no surface and no hydrogen of their own. A learned potential cooled each from a melt, at 10 K/ps from 1,900 to 700 K, at no pressure. r²SCAN relaxed the cells to zero pressure, though a cube keeps a shear stress of about 1 GPa, and aged them: it put a vacancy (neutral, and +2) or a proton at each O, or a hydride beside each metal atom, relaxed, undid that and relaxed again, and kept any form that was over 0.04 eV lower with no O–O or metal–metal bond. A wider search can still find lower ones. A sputtered or ALD film isn't made so, and its structure may differ.", "known_errors": "At three sites in r²SCAN with a whole hole, a 3×3×3 mesh in place of the four k-points changed the cross-section by 1% on average, and moved the edge and peaks by at most 0.1 eV, though a faint peak can come or go. No larger cell was tried, and no second code has repeated a spectrum.", "lab_check": "Six measured peaks of crystalline β-Ga₂O₃, In₂O₃ and Mg(OH)₂ were compared with our nearest ones. On the scale that we had fixed beforehand, from the highest peaks of ZnO and MgO, r²SCAN's with a whole hole were 1.0 eV off on average, or 30% of the peaks' spacing, which misses our bar of 15%. That matched different peaks of MgO, so after seeing the spectra we set the scale here on ZnO alone. On it the miss is 0.5 eV (15%) with a whole hole in either functional, which is no fresh test. Half a hole does as well on the oxides, but gives no separate first peak in the hydroxide. The heights weren't checked, and we found no measured spectrum of a film like these or of a defect.", "series": "O K edges: oxygen vacancies in amorphous In–Ga oxide (In:Ga = 1:2)", "cell": {"name": "cell 7, site 124, from a later search", "atoms_with_no_defect": "In24 Ga48 O108", "side_Å": 13.11, "film's_density_g/cm³": 5.82}, "charge": "+2", "metals_about_the_vacant_site_in_the_perfect_film": "In2Ga", "atoms_within_4_Å_of_the_defect_or_described_below,_by_their_numbers_in_this_cell,_xyz_in_Å": "the vacant site: 0.00 0.00 0.00; O 102: 0.81 0.91 1.07; In 19: 0.36 1.68 -1.22; Ga 58: 1.55 -0.79 1.41; O 83: -2.31 0.32 0.10; In 11: -1.21 1.49 1.58; O 116: 1.50 0.10 -2.10; O 110: 0.00 -1.81 1.98; O 72: -0.62 -2.58 -0.85; O 111: 1.88 -2.07 0.10; In 0: 0.87 -1.90 -2.06; O 112: -0.84 2.90 0.07; In 16: -2.53 -1.75 -0.65; O 152: 3.17 0.44 0.12; Ga 25: 0.17 -3.22 0.73; Ga 36: 2.44 2.07 0.90; Ga 59: -1.72 -1.43 2.64; O 172: -0.82 1.64 -2.95; O 104: 2.10 2.76 -0.81; O 149: -2.25 0.29 2.89; Ga 61: 3.35 0.16 -1.71; O 173: -2.69 -2.36 1.41; O 117: -0.33 -1.36 -3.72", "about_this_form": ["A wider search in r²SCAN has since found a lower form at this site and charge.", "The film doesn't go back once this defect is undone, so its changes include a lasting rearrangement."], "O": "atom 102", "is": "the most changed O within 4 Å", "neighbours_(and_how_many_O_each_metal_has)": "Ga at 1.88 Å (4 O), Ga at 2.01 Å (5 O), In at 2.16 Å (5 O), In at 2.45 Å (5 O)", "from_the_defect_Å": 1.63, "in_the_perfect_film": "Ga at 1.94 Å (5 O), Ga at 2.03 Å (6 O), In at 2.16 Å (5 O), In at 2.36 Å (6 O)", "moved_from_there_Å": 1.05, "initial-state_shift_in_r²SCAN_eV": 0.8, "of_which_the_change_from_the_perfect_film_eV": 0.76, "absorption_in_the_perfect_film": {"cross-section_in_Mb_at_every_0.5_eV_from_528_eV": {"r²SCAN, whole hole": "0.00 0.00 0.00 0.00 0.00 0.00 0.02 0.10 0.25 0.43 0.56 0.69 0.88 1.06 1.11 0.97 0.83 0.81 0.75 0.65 0.67 0.74 0.70 0.63 0.63 0.62 0.61 0.59 0.53 0.46 0.41 0.40 0.37 0.31 0.26 0.25 0.27 0.29 0.29 0.28 0.26", "r²SCAN, half a hole": "0.00 0.00 0.00 0.00 0.00 0.02 0.06 0.15 0.30 0.46 0.53 0.59 0.72 0.92 1.07 1.06 1.01 1.01 0.90 0.84 0.90 0.93 0.86 0.78 0.74 0.75 0.79 0.77 0.71 0.63 0.58 0.54 0.45 0.35 0.31 0.31 0.33 0.34 0.33 0.30 0.28", "LAK, whole hole": "0.00 0.00 0.00 0.00 0.00 0.01 0.03 0.11 0.26 0.43 0.54 0.66 0.84 1.01 1.08 0.98 0.85 0.81 0.73 0.62 0.64 0.68 0.62 0.57 0.60 0.60 0.58 0.56 0.52 0.47 0.42 0.40 0.37 0.31 0.26 0.25 0.27 0.29 0.30 0.28 0.25"}, "peaks_in_eV_(and_Mb)": {"r²SCAN, whole hole": "534.8 (1.11), 538.5 (0.74), 546.8 (0.30)", "r²SCAN, half a hole": "535.2 (1.09), 538.4 (0.93), 541.0 (0.79), 546.5 (0.34)", "LAK, whole hole": "534.9 (1.08), 538.4 (0.69), 540.3 (0.61), 546.8 (0.30)"}, "edge_eV": {"r²SCAN, whole hole": 532.01, "r²SCAN, half a hole": 531.84, "LAK, whole hole": 531.96}, "mean_energy_eV": {"r²SCAN, whole hole": 538.47, "r²SCAN, half a hole": 538.78, "LAK, whole hole": 538.49}}, "absorption_with_the_defect": {"cross-section_in_Mb_at_every_0.5_eV_from_528_eV": {"r²SCAN, whole hole": "0.00 0.00 0.00 0.00 0.00 0.00 0.00 0.02 0.08 0.26 0.59 0.88 0.95 1.01 1.17 1.25 1.04 0.92 0.90 0.84 0.74 0.64 0.60 0.58 0.55 0.49 0.43 0.38 0.35 0.33 0.30 0.26 0.27 0.29 0.28 0.27 0.27 0.29 0.32 0.35 0.36", "r²SCAN, half a hole": "0.00 0.00 0.00 0.00 0.00 0.00 0.01 0.06 0.15 0.33 0.53 0.67 0.76 0.86 1.06 1.20 1.22 1.29 1.28 1.10 0.91 0.85 0.83 0.82 0.77 0.66 0.56 0.50 0.48 0.43 0.35 0.34 0.36 0.35 0.32 0.31 0.31 0.34 0.35 0.36 0.40", "LAK, whole hole": "0.00 0.00 0.00 0.00 0.00 0.00 0.00 0.03 0.10 0.30 0.64 0.88 0.92 0.98 1.18 1.26 1.02 0.88 0.82 0.75 0.66 0.60 0.59 0.56 0.53 0.48 0.41 0.38 0.35 0.32 0.29 0.27 0.27 0.29 0.28 0.28 0.28 0.30 0.32 0.34 0.35"}, "peaks_in_eV_(and_Mb)": {"r²SCAN, whole hole": "535.4 (1.26)", "r²SCAN, half a hole": "536.7 (1.31)", "LAK, whole hole": "535.3 (1.28)"}, "edge_eV": {"r²SCAN, whole hole": 532.49, "r²SCAN, half a hole": 532.3, "LAK, whole hole": 532.41}, "mean_energy_eV": {"r²SCAN, whole hole": 538.28, "r²SCAN, half a hole": 538.59, "LAK, whole hole": 538.27}}, "change_from_the_perfect_film_eV": {"edge": {"r²SCAN, whole hole": 0.48, "r²SCAN, half a hole": 0.45, "LAK, whole hole": 0.45}, "mean energy": {"r²SCAN, whole hole": -0.19, "r²SCAN, half a hole": -0.19, "LAK, whole hole": -0.22}}, "run_times": ["r²SCAN ground state, with core levels and field gradients, in VASP, 2 runs (179 to 180 atoms): 566 to 750 s each on 16 vCPUs (AMD EPYC, Intel Xeon).", "r²SCAN single point with a core hole, and its absorption at that density, in VASP, 2 runs (179 to 180 atoms): 2,672 to 2,725 s each on 16 vCPUs (AMD EPYC, Intel Xeon).", "r²SCAN single point with half a core hole, and its absorption at that density, in VASP, 2 runs (179 to 180 atoms): 2,375 to 2,549 s each on 16 vCPUs (Intel Xeon).", "LAK single point with a core hole, and its absorption at that density, in VASP, 2 runs (179 to 180 atoms): 2,750 to 3,321 s each on 16 vCPUs (AMD EPYC).", "LAK ground state, with core levels and field gradients, in VASP, 2 runs (179 to 180 atoms): 734 to 935 s each on 16 vCPUs (AMD EPYC, Intel Xeon)."]}